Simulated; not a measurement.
{"material": "amorphous SiO₂/largely crystalline HfO₂ with an oxide layer of 50% Ga and 50% Sn", "family": "dipole layers between amorphous silica and largely crystalline hafnia", "design": {"dopant": "Sn", "codopant": "Ga", "share": 50}, "added_cations_1e14_per_cm2": {"Ga": 3.63, "Sn": 3.63}, "method": "Learned potentials made this structure. NEP89 quenched the two films, and PET-MAD relaxed them, and then, with every mass set to 25 u, melted the middle of the stack at 5000 K, held it at 3200 K for 4.5 ps, cooled it to 1400 K in 9 ps and then to 100 K, and relaxed it. r²SCAN at 500 eV (PAW, Γ point, dipole correction) then relaxed it for up to 12 steps, towards 0.12 eV/Å. Atoms tagged 0 stayed where the potentials put them, and those tagged 2 moved as one body. The undoped stacks' and crystalline oxides' values were calculated beforehand in the DFT code, with the same PAW files. A threshold shift is the vacuum step of a blank, which is the same stack with a layer of HfO₂, less this stack's.", "check_against_measurements": "This method missed its check: for six elements, differences between mean shifts were 0.32 V off, where 0.25 was allowed and predicting no change gives 0.44. That supports a large change's direction, and not its size. The other quantities are unchecked. No measured shift was compared for Ga. No measured shift was compared for Sn.", "limits": "There is no silicon channel, gate metal or fixed charge, and the layer was put at the interface by hand. The potentials have no explicit long-range electrostatics. PET-MAD's energies favour large dipoles more than r²SCAN's do, so it probably exaggerates differences between layers. The slab's free faces can set its gap. The melt's height is fixed by an assumed volume for each oxide, which the added thickness mostly repeats.", "note": "This is one small glass. Its step scatters from glass to glass by 0.6 to 1.2 V, depending on the layer, so only the mean of many is a prediction. A state's shares are as the DFT code divides it among the atoms, and another division would give other shares.", "zero_of_the_shifts": "The blank only adds HfO₂ to HfO₂, which should shift nothing, yet its vacuum step lies 0.26 ± 0.05 V from that of the stack with no layer, for an unknown cause. So the zero of these shifts is unsure by about that much, and those from the blank were mostly more negative than the measured ones.", "threshold_shift_of_all_cells_V": {"mean": 0.035, "standard_error": 0.071, "cells": 122, "mean_from_the_stack_with_no_layer": 0.296}, "r2SCAN": {"vacuum_step_hafnia_less_silica_eV": -0.101, "slab_gap_eV": 2.236, "highest_filled_state_shares": {"O": 0.95, "Si": 0.0, "Hf": 0.05, "Ga": 0.0, "Sn": 0.0}, "lowest_empty_state_shares": {"O": 0.59, "Si": 0.04, "Hf": 0.01, "Ga": 0.03, "Sn": 0.33}, "threshold_shift_V": -1.165, "largest_force_left_eV_per_angstrom": 0.097, "dopants": {"Ga": {"effective_coordination_number": 4.07, "oxygen_bond_angstrom": 1.853, "share_of_its_oxygens_on_Si": 0.65, "share_of_its_oxygens_on_Hf": 0.47}, "Sn": {"effective_coordination_number": 4.36, "oxygen_bond_angstrom": 1.99, "share_of_its_oxygens_on_Si": 0.56, "share_of_its_oxygens_on_Hf": 0.38}}, "Si_O_Si_bridges": 38, "oxygens_on_one_Si": 21, "O_O_bonds": 0}, "structure_from_the_learned_potentials": {"cell_angstrom": [10.5, 10.5, 29.0], "elements": "O O Si O O O O O O Si Si O Si Si Si O O O Si O O O Si O O O Si Si O O Si O O O Si O Si O O Si O O O O O Si O Si O Si Si O O Si Si Si O O O O O Si O O O O Si Si O O O O Hf O O Hf Hf O O Hf O O O Hf O O O O O O O O O Hf O O O Hf Hf O O Hf O Hf O O Hf O Hf O Hf O O O Hf O Hf Hf O O O O O Hf Hf O Hf Hf Hf Hf O O O O O O Hf O O O O Hf O O O Ga O Ga Ga Sn O O O O O O O O Sn O Sn Ga O Sn O O", "tags": "0111101110000010111110111110000101101110001000100110001101101110110101012112212111112221121122221122211112222121211112222211211211111122112222221111111111111111111111", "positions_angstrom": [[4.499, 5.243, 8.16], [9.783, 3.561, 9.477], [6.413, 4.769, 11.789], [7.577, 5.838, 14.757], [0.994, 8.337, 16.946], [5.368, 9.921, 7.99], [5.047, 0.444, 12.58], [3.495, 9.149, 9.794], [8.977, 6.957, 12.889], [0.792, 3.009, 8.811], [7.914, 2.068, 6.536], [8.447, 5.785, 8.67], [2.76, 0.124, 5.796], [0.438, 2.083, 6.026], [9.131, 4.953, 9.96], [2.792, 8.955, 5.382], [2.727, 2.873, 12.278], [10.264, 5.84, 10.773], [9.084, 6.321, 14.408], [7.88, 4.887, 11.079], [4.089, 8.568, 14.564], [0.823, 3.657, 5.641], [4.101, 7.696, 10.366], [6.174, 0.826, 10.035], [0.568, 8.237, 11.958], [7.64, 1.407, 12.087], [0.663, 9.613, 12.903], [3.788, 9.513, 8.183], [1.086, 4.467, 8.092], [6.609, 2.054, 5.531], [2.963, 7.455, 6.213], [3.355, 6.286, 10.205], [4.731, 3.863, 5.906], [6.892, 9.437, 11.914], [4.113, 4.934, 9.666], [4.02, 1.155, 5.377], [2.732, 2.454, 10.748], [10.074, 5.037, 14.313], [2.649, 5.67, 13.277], [8.201, 5.135, 7.212], [9.337, 1.757, 5.783], [6.716, 5.608, 6.644], [10.005, 0.159, 12.435], [8.079, 3.522, 7.24], [2.84, 0.066, 7.415], [6.01, 0.874, 8.406], [5.389, 4.546, 10.572], [5.057, 2.26, 6.064], [9.622, 5.495, 6.442], [8.887, 1.127, 13.12], [6.444, 0.448, 11.608], [3.342, 8.028, 7.69], [1.396, 0.926, 5.336], [5.08, 5.308, 6.631], [10.348, 8.786, 15.89], [4.061, 4.632, 16.261], [7.493, 1.018, 7.727], [2.102, 10.238, 12.644], [3.572, 1.138, 10.437], [1.676, 6.366, 6.23], [3.163, 3.667, 9.738], [10.067, 3.448, 14.725], [8.802, 7.906, 10.529], [4.261, 6.503, 5.833], [5.624, 7.563, 9.83], [4.024, 8.187, 11.918], [0.707, 5.04, 6.58], [9.89, 7.232, 11.539], [0.707, 1.94, 7.608], [1.262, 2.217, 10.109], [5.08, 1.998, 7.676], [9.489, 2.603, 13.466], [9.23, 4.713, 22.125], [7.416, 10.099, 18.181], [7.509, 4.892, 17.936], [3.978, 2.126, 23.231], [7.478, 2.127, 23.233], [2.572, 4.211, 16.853], [5.727, 6.076, 23.606], [2.378, 9.042, 18.186], [2.035, 7.511, 19.517], [5.738, 7.501, 19.828], [6.914, 7.376, 17.62], [7.676, 0.458, 16.305], [0.474, 8.85, 21.849], [9.231, 3.271, 23.655], [3.978, 8.849, 21.846], [2.413, 5.03, 19.945], [3.828, 3.557, 14.896], [3.982, 6.127, 21.647], [4.593, 6.025, 15.406], [9.11, 4.966, 20.005], [7.472, 8.848, 21.848], [9.222, 9.962, 22.132], [7.476, 6.129, 21.647], [9.223, 0.827, 23.605], [4.084, 10.263, 18.052], [0.255, 6.5, 19.602], [5.726, 9.965, 22.136], [7.482, 3.599, 21.839], [2.227, 3.268, 23.649], [0.553, 1.093, 19.445], [9.216, 3.242, 16.065], [5.843, 3.485, 18.368], [0.312, 5.136, 18.148], [0.478, 6.13, 21.646], [5.73, 4.715, 22.124], [5.727, 0.83, 23.612], [0.475, 7.372, 23.236], [9.37, 10.367, 20.03], [3.976, 7.373, 23.235], [5.696, 10.181, 20.036], [9.222, 8.517, 23.66], [5.732, 4.896, 19.952], [9.298, 3.691, 18.086], [1.546, 0.44, 17.649], [7.485, 6.372, 19.525], [0.476, 2.126, 23.229], [2.226, 6.073, 23.602], [3.98, 3.597, 21.837], [2.226, 0.827, 23.602], [0.474, 0.878, 21.646], [6.108, 9.647, 16.132], [7.641, 0.956, 19.586], [7.473, 7.373, 23.236], [9.292, 2.294, 19.523], [2.356, 1.968, 16.546], [2.226, 9.96, 22.13], [5.705, 8.993, 18.302], [4.009, 6.405, 19.482], [3.991, 7.779, 17.95], [4.095, 2.407, 17.794], [2.198, 10.201, 19.979], [7.425, 2.159, 17.756], [3.984, 0.878, 21.648], [2.226, 8.516, 23.658], [3.976, 1.131, 19.546], [1.177, 3.037, 14.862], [7.474, 0.879, 21.649], [0.478, 3.598, 21.835], [5.723, 8.52, 23.664], [2.23, 4.712, 22.124], [9.226, 6.075, 23.604], [5.729, 3.273, 23.65], [0.633, 2.652, 17.837], [3.523, 10.251, 11.608], [5.779, 4.002, 16.169], [1.824, 3.933, 18.619], [5.634, 3.076, 14.511], [4.829, 10.364, 14.746], [6.032, 1.453, 15.093], [5.772, 2.164, 19.818], [6.214, 3.749, 12.976], [9.39, 9.904, 16.521], [8.334, 0.431, 14.424], [0.516, 9.24, 14.464], [3.194, 0.784, 15.293], [4.614, 5.219, 17.781], [6.519, 5.969, 16.373], [9.117, 7.504, 19.427], [4.08, 6.93, 13.577], [2.412, 3.902, 13.693], [2.24, 2.316, 19.736], [7.016, 7.676, 11.208], [9.525, 7.407, 15.495], [6.037, 6.316, 12.393]]}, "structure_after_r2SCAN": {"cell_angstrom": [10.5, 10.5, 29.0], "elements": "O O Si O O O O O O Si Si O Si Si Si O O O Si O O O Si O O O Si Si O O Si O O O Si O Si O O Si O O O O O Si O Si O Si Si O O Si Si Si O O O O O Si O O O O Si Si O O O O Hf O O Hf Hf O O Hf O O O Hf O O O O O O O O O Hf O O O Hf Hf O O Hf O Hf O O Hf O Hf O Hf O O O Hf O Hf Hf O O O O O Hf Hf O Hf Hf Hf Hf O O O O O O Hf O O O O Hf O O O Ga O Ga Ga Sn O O O O O O O O Sn O Sn Ga O Sn O O", "tags": "0111101110000010111110111110000101101110001000100110001101101110110101012112212111112221121122221122211112222121211112222211211211111122112222221111111111111111111111", "positions_angstrom": [[4.499, 5.243, 8.16], [9.825, 3.555, 9.498], [6.638, 4.909, 11.734], [8.022, 5.904, 14.545], [1.534, 8.493, 16.618], [5.368, 9.921, 7.99], [5.37, 0.565, 12.53], [3.594, 9.211, 9.799], [9.351, 7.129, 12.716], [0.792, 3.009, 8.811], [7.914, 2.068, 6.536], [8.447, 5.785, 8.67], [2.76, 0.124, 5.796], [0.438, 2.083, 6.026], [9.266, 5.014, 9.913], [2.792, 8.955, 5.382], [2.933, 2.866, 12.261], [10.468, 5.944, 10.549], [9.517, 6.421, 14.194], [8.128, 5.008, 11.107], [4.328, 8.731, 14.556], [0.823, 3.657, 5.641], [4.334, 7.844, 10.394], [6.313, 0.791, 10.013], [0.869, 8.374, 11.602], [7.957, 1.537, 11.916], [0.941, 9.704, 12.612], [3.788, 9.513, 8.183], [1.086, 4.467, 8.092], [6.609, 2.054, 5.531], [2.963, 7.455, 6.213], [3.59, 6.438, 10.267], [4.731, 3.863, 5.906], [7.237, 9.54, 11.934], [4.268, 5.062, 9.713], [4.02, 1.155, 5.377], [2.89, 2.54, 10.711], [10.514, 5.151, 14.017], [3.054, 5.787, 13.175], [8.201, 5.135, 7.212], [9.337, 1.757, 5.783], [6.716, 5.608, 6.644], [10.286, 0.254, 12.15], [8.079, 3.522, 7.24], [2.84, 0.066, 7.415], [6.01, 0.874, 8.406], [5.634, 4.711, 10.491], [5.057, 2.26, 6.064], [9.622, 5.495, 6.442], [9.266, 1.28, 12.891], [6.752, 0.535, 11.564], [3.342, 8.028, 7.69], [1.396, 0.926, 5.336], [5.08, 5.308, 6.631], [10.791, 8.848, 15.641], [4.536, 4.767, 16.13], [7.493, 1.018, 7.727], [2.36, 10.384, 12.455], [3.795, 1.279, 10.327], [1.676, 6.366, 6.23], [3.266, 3.855, 9.853], [10.486, 3.58, 14.501], [9.006, 8.017, 10.343], [4.261, 6.503, 5.833], [5.837, 7.741, 9.799], [4.367, 8.373, 11.927], [0.707, 5.04, 6.58], [10.16, 7.363, 11.297], [0.707, 1.94, 7.608], [1.424, 2.271, 10.064], [5.08, 1.998, 7.676], [9.94, 2.73, 13.221], [9.773, 4.855, 21.913], [7.925, 10.21, 17.971], [8.026, 5.017, 17.72], [4.522, 2.268, 23.018], [8.022, 2.269, 23.02], [3.041, 4.393, 16.703], [6.271, 6.217, 23.393], [2.885, 9.176, 17.926], [2.526, 7.665, 19.26], [6.266, 7.631, 19.621], [7.429, 7.493, 17.403], [8.147, 0.565, 16.115], [1.018, 8.992, 21.637], [9.774, 3.413, 23.442], [4.521, 8.991, 21.634], [2.935, 5.191, 19.75], [4.246, 3.684, 14.779], [4.526, 6.269, 21.434], [5.07, 6.153, 15.269], [9.633, 5.098, 19.783], [8.016, 8.99, 21.635], [9.766, 10.104, 21.92], [8.02, 6.271, 21.434], [9.767, 0.969, 23.392], [4.608, 10.398, 17.786], [0.774, 6.633, 19.403], [6.269, 10.107, 21.923], [8.026, 3.741, 21.626], [2.771, 3.41, 23.436], [1.062, 1.229, 19.254], [9.646, 3.414, 15.848], [6.352, 3.603, 18.191], [0.827, 5.273, 17.946], [1.022, 6.272, 21.433], [6.274, 4.857, 21.911], [6.27, 0.972, 23.399], [1.018, 7.514, 23.023], [9.905, 10.503, 19.804], [4.52, 7.515, 23.023], [6.205, 10.311, 19.81], [9.766, 8.659, 23.447], [6.291, 5.028, 19.75], [9.813, 3.834, 17.888], [2.042, 0.579, 17.452], [8.017, 6.504, 19.326], [1.02, 2.268, 23.016], [2.77, 6.215, 23.389], [4.524, 3.739, 21.624], [2.77, 0.968, 23.39], [1.018, 1.02, 21.433], [6.613, 9.686, 15.904], [8.159, 1.076, 19.372], [8.016, 7.515, 23.024], [9.793, 2.427, 19.31], [2.8, 2.148, 16.368], [2.77, 10.102, 21.918], [6.219, 9.104, 18.101], [4.526, 6.557, 19.292], [4.506, 7.91, 17.745], [4.585, 2.553, 17.594], [2.749, 10.337, 19.75], [7.924, 2.275, 17.554], [4.528, 1.02, 21.435], [2.77, 8.658, 23.445], [4.484, 1.248, 19.327], [1.578, 3.181, 14.742], [8.017, 1.021, 21.436], [1.022, 3.74, 21.622], [6.267, 8.662, 23.452], [2.774, 4.854, 21.911], [9.77, 6.217, 23.391], [6.272, 3.415, 23.438], [1.126, 2.79, 17.64], [3.847, 10.438, 11.551], [6.236, 4.122, 16.0], [2.329, 4.074, 18.452], [6.019, 3.139, 14.411], [5.213, 10.467, 14.699], [6.448, 1.534, 14.998], [6.279, 2.287, 19.621], [6.437, 3.819, 12.84], [9.847, 9.979, 16.264], [8.768, 0.632, 14.236], [0.796, 9.238, 14.138], [3.598, 0.958, 15.09], [5.117, 5.349, 17.626], [7.031, 6.061, 16.196], [9.643, 7.637, 19.207], [4.407, 7.098, 13.568], [2.818, 4.029, 13.598], [2.755, 2.466, 19.529], [7.27, 7.807, 11.137], [9.975, 7.435, 15.345], [6.305, 6.459, 12.34]]}, "run_times": ["melt and quench of 2 cells with the learned potential PET-MAD, 64 runs (166 atoms): 2,485 to 5,979 s each on 4 vCPUs (AMD EPYC, Intel Xeon).", "r²SCAN relaxation, 128 runs (166 atoms): 150 to 1,558 s each on 16 vCPUs (AMD EPYC, Intel Xeon).", "HSE06 single point, 4 runs (166 atoms): 434 to 637 s each on 16 vCPUs (AMD EPYC)."]}